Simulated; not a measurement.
{"material": "Hf₅Ge₃ on 4H-SiC(0001)", "family": "contacts to silicon carbide", "design": {"semiconductor": "4H-SiC", "face": "(0001)", "contact": "Hf5Ge3"}, "name": "Hf₅Ge₃ on 4H-SiC(0001)", "semiconductor": "4H-SiC", "semiconductor_face": "(0001)", "contact": "Hf5Ge3", "contact_structure": "Mn₅Si₃ type", "contact_space_group": "P6_3/mcm", "spin": "none, so any magnetic order is left out", "terminating_element": null, "segregated_element": null, "method": "Periodic cells of alternating semiconductor and contact, each with two interfaces and its own orientation of the contact, which takes the strain. The learned potential PET-MAD chose each cell's endings and arrangement. Our DFT code then relaxed all but the semiconductor's middle in r²SCAN (PAW, 480 eV). A barrier joins r²SCAN's Fermi level to the bulk's HSE06 band edges through the electrostatic potential in that middle, with spin–orbit coupling in the valence edge. It is the named face's, and the interface energy is the mean of that face's and the opposite one's. The interface energy is against the bulk semiconductor and the strained contact, whose strain energy is the learned potential's, at the chemical potentials given, which are in the middle of any range that is left free, and against the pure element for any added atoms. That with no reservoir has each cell at the potentials that favour it least, of those that the two crystals allow. A relaxation has settled once its forces are under 0.12 eV/Å and the next step promises under 0.03 eV, or once they are under 0.35 eV/Å and two steps have gained under 0.03 eV.", "check_against_measurements": {"summary": "This method failed its comparison with measurements on such contacts. Against 8 published barriers of cleanly laid or reacted contacts on bare 6H-SiC, it was 0.39 eV off (root mean square), and 0.18 eV too high on average. Seven more, on oxygen-covered 3C-SiC, were 0.71 eV too low. Over all 15, the difference between two contacts was 0.51 eV off, which is worse than the 0.41 eV of predicting none, and had the right sign in only 12 of 23 pairs that differ by 0.2 eV or more. Most compounds, and interface energies, are unchecked. The calculated gaps are 0.11 to 0.14 eV under the measured ones in Hara's thesis (Kyoto University). So these values are this method's, and aren't known to be a real contact's.", "properties": {}}, "notes": ["with one cell, the barrier is that of the arrangement found, and another search could give a different one", "on this polar face the barrier is rough, as the potential's slope in the semiconductor's middle is followed in a straight line to the face", "every interface is clean and at 0 K; the search lets the outer 3 to 4 Å of each crystal mix, which for a reactive metal can take up most or all of the contact, as that may be only 11 Å thick", "the search is short and can miss the lowest arrangement, and the barriers have no image lowering or band bending", "the k-mesh is shifted to leave out the zone's centre, so states at a band's very edge aren't sampled; a negative barrier means that the Fermi level lies in the band, and its size is rough", "VASP supplied the band edges' small steps from the k-mesh to the true extrema, and the spin–orbit shift", "the search could add or remove outer atoms, so the element that meets the contact needn't be the one that usually ends this face"], "electron_barrier_eV": 0.92, "hole_barrier_eV": 2.21, "hse06_band_gap_eV": 3.14, "interface_energy_J_per_m2": 1.85, "interface_energy_with_no_reservoir_J_per_m2": 1.93, "values_are": "means over the cells", "cells_without_a_result": 0, "barrier_standard_error_eV": 0.27, "barrier_standard_error_is": "from the 0.27 eV by which such a contact's cells usually scatter", "chemical_potentials_against_the_elements_eV": {"Si": -0.36, "C": -0.36, "Hf": -0.59, "Ge": -0.98}, "cells": [{"contact_face": "(0001)", "contact_strains_percent": [2.3, 2.3], "area_angstrom2": 57.4, "formula": "C63Ge14Hf23Si64", "electron_barrier_eV": 0.92, "hole_barrier_eV": 2.21, "interface_energy_J_per_m2": 1.85, "rough_electron_barrier_at_the_opposite_face_eV": 0.92, "k_mesh": [4, 4, 1], "largest_force_eV_per_angstrom": 0.117, "relaxation_settled": true, "thickest_mixed_layer_angstrom": 0.1, "contact_atoms": 37, "contact_atoms_over_3.6_angstrom_from_the_semiconductors": 21, "structure_from_the_learned_potential": {"lattice_angstrom": [[-1.538, 7.991, 0.0], [-6.152, -5.327, 0.0], [0.002, 1.751, 35.495]], "species": ["Hf", "Hf", "Hf", "Ge", "Ge", "Ge", "Hf", "Hf", "Ge", "Ge", "Ge", "Hf", "Hf", "Hf", "C", "C", "C", "C", "C", "C", "C", "Si", "Si", "Si", "Si", "Si", "Si", "Si", "C", "C", "C", "C", "C", "C", "C", "Si", "Si", "Si", "Si", "Si", "Si", "Si", "C", "C", "C", "C", "C", "C", "C", "Si", "Si", "Si", "Si", "Si", "Si", "Si", "C", "C", "C", "C", "C", "C", "C", "Si", "Si", "Si", "Si", "Si", "Si", "Si", "C", "C", "C", "C", "C", "C", "C", "Si", "Si", "Si", "Si", "Si", "Si", "Si", "C", "C", "C", "C", "C", "C", "C", "Si", "Si", "Si", "Si", "Si", "Si", "Si", "C", "C", "C", "C", "C", "C", "C", "Si", "Si", "Si", "Si", "Si", "Si", "Si", "C", "C", "C", "C", "C", "C", "C", "Si", "Si", "Si", "Si", "Si", "Si", "Si", "C", "C", "C", "C", "C", "C", "C", "Si", "Si", "Si", "Si", "Si", "Si", "Si", "Hf", "Hf", "Hf", "Si", "Ge", "Ge", "Hf", "Hf", "Ge", "Ge", "Ge", "Hf", "Hf", "Hf", "Hf", "Hf", "Ge", "Ge", "Ge", "Hf", "Hf", "Hf", "Hf", "Hf"], "cartesian_positions_angstrom": [[-6.103, 1.331, -14.92], [-5.022, 4.619, -14.916], [-2.718, 2.035, -14.921], [-3.977, -0.454, -14.862], [-6.093, -4.325, -14.856], [-2.235, 4.767, -14.857], [-6.147, -1.774, -13.613], [-1.538, -0.89, -12.44], [-1.493, 1.779, -12.358], [-6.937, 0.406, -12.358], [-3.865, -2.192, -12.352], [-6.452, 3.33, -12.213], [-4.27, 0.734, -12.216], [-3.118, 3.921, -12.21], [-4.616, 2.661, -10.533], [-1.606, 2.681, -10.403], [-6.103, 0.046, -10.403], [-4.599, -2.734, -10.399], [-3.055, -0.013, -10.389], [-0.023, -0.016, -10.388], [-3.081, 5.348, -10.387], [-6.202, -3.546, -9.786], [-1.508, 4.475, -9.786], [-4.599, -0.936, -9.787], [-3.089, 1.766, -9.746], [-4.604, 4.429, -9.744], [-6.153, 1.788, -9.746], [-1.54, -0.891, -9.707], [-1.53, 4.438, -7.892], [-6.158, -3.547, -7.891], [-4.618, -0.898, -7.892], [-4.609, 4.424, -7.868], [-3.091, 1.775, -7.87], [-6.144, 1.785, -7.87], [-1.539, -0.89, -7.846], [-6.152, -1.778, -7.245], [-3.069, 3.55, -7.239], [-4.617, 0.879, -7.239], [-6.156, 3.555, -7.239], [-1.541, 0.892, -7.236], [-1.532, 6.213, -7.236], [-3.08, -1.783, -7.236], [-1.538, 0.89, -5.35], [-3.073, 3.552, -5.352], [-6.152, -1.776, -5.354], [-1.535, 6.213, -5.35], [-3.078, -1.778, -5.35], [-4.614, 0.884, -5.352], [-6.154, 3.553, -5.352], [-6.152, -3.551, -4.72], [-1.536, 4.438, -4.72], [-4.616, -0.89, -4.72], [-6.151, 1.775, -4.722], [-1.538, -0.889, -4.723], [-3.077, 1.775, -4.722], [-4.614, 4.438, -4.722], [-6.152, -3.552, -2.836], [-1.538, 4.44, -2.836], [-4.614, -0.888, -2.836], [-6.152, 1.776, -2.836], [-1.538, -0.888, -2.836], [-3.076, 1.776, -2.836], [-4.614, 4.44, -2.836], [-4.614, -2.664, -2.205], [-6.152, 0.0, -2.205], [-3.076, 0.0, -2.205], [-4.614, 2.664, -2.205], [0.0, 0.0, -2.205], [-1.538, 2.664, -2.205], [-3.076, 5.327, -2.205], [-4.614, -2.664, -0.312], [-6.152, 0.0, -0.312], [-3.076, 0.0, -0.312], [-4.614, 2.664, -0.312], [0.0, 0.0, -0.312], [-1.538, 2.664, -0.312], [-3.076, 5.327, -0.312], [-6.152, -3.552, 0.312], [-1.538, 4.44, 0.312], [-4.614, -0.888, 0.312], [-6.152, 1.776, 0.312], [-1.538, -0.888, 0.312], [-3.076, 1.776, 0.312], [-4.614, 4.44, 0.312], [-6.152, -3.552, 2.199], [-1.538, 4.44, 2.199], [-4.614, -0.888, 2.199], [-6.152, 1.776, 2.199], [-1.538, -0.888, 2.199], [-3.076, 1.776, 2.199], [-4.614, 4.44, 2.199], [-1.538, 0.888, 2.83], [-3.076, 3.552, 2.83], [-6.152, -1.776, 2.83], [-1.538, 6.215, 2.83], [-3.076, -1.776, 2.83], [-4.614, 0.888, 2.83], [-6.152, 3.552, 2.83], [-1.538, 0.89, 4.729], [-3.079, 3.56, 4.734], [-6.159, -1.772, 4.728], [-1.532, 6.223, 4.728], [-3.079, -1.781, 4.735], [-4.611, 0.882, 4.728], [-6.144, 3.553, 4.734], [-6.146, -3.548, 5.336], [-1.544, 4.453, 5.349], [-4.62, -0.897, 5.349], [-6.138, 1.777, 5.35], [-1.538, -0.892, 5.337], [-3.08, 1.781, 5.336], [-4.614, 4.441, 5.373], [-3.082, 1.78, 7.222], [-6.144, -3.545, 7.221], [-1.536, -0.895, 7.223], [-6.128, 1.778, 7.253], [-1.549, 4.461, 7.251], [-4.624, -0.906, 7.252], [-4.612, 4.441, 7.304], [-1.538, 2.668, 7.817], [-3.076, -0.001, 7.818], [-7.686, 2.666, 7.819], [-6.151, 0.002, 7.871], [-4.592, 2.659, 7.913], [-4.628, -2.677, 7.913], [-3.078, 5.349, 7.916], [-1.542, 2.669, 9.674], [-6.149, -5.322, 9.678], [-3.074, -0.002, 9.678], [-6.154, 0.0, 9.792], [-4.58, 2.655, 9.874], [-4.642, -2.686, 9.875], [-3.083, 5.358, 9.876], [-6.176, 1.786, 10.365], [-4.594, -0.868, 10.363], [-1.53, 4.41, 10.374], [-1.534, -0.781, 10.391], [-2.979, 1.722, 10.396], [-6.255, -3.6, 10.394], [-4.617, 4.439, 10.492], [-3.112, 5.673, 12.574], [-4.93, -2.902, 12.582], [-4.255, 2.519, 12.582], [-1.602, 3.468, 12.629], [-3.778, -0.47, 12.652], [-6.94, 2.247, 12.654], [-1.538, 0.887, 13.229], [-6.172, -0.055, 13.776], [-6.096, -2.576, 15.147], [-3.975, 1.298, 15.155], [-2.236, 6.518, 15.159], [-2.656, 3.769, 15.187], [-3.489, -1.598, 15.227], [-6.125, 3.068, 15.227], [-1.537, 0.856, 16.448], [-6.147, -0.026, 16.542], [-7.013, 2.37, 17.905], [-3.64, -0.478, 17.907], [-1.643, 3.353, 17.898], [-5.053, -2.892, 17.905], [-3.029, 5.779, 17.904], [-4.22, 2.363, 17.902], [-1.536, 0.859, 19.394], [-6.151, -0.027, 19.207]]}, "structure_relaxed_in_r2scan": {"lattice_angstrom": [[-1.538, 7.991, 0.0], [-6.152, -5.327, 0.0], [0.007, 1.74, 35.626]], "species": ["Hf", "Hf", "Hf", "Ge", "Ge", "Ge", "Hf", "Hf", "Ge", "Ge", "Ge", "Hf", "Hf", "Hf", "C", "C", "C", "C", "C", "C", "C", "Si", "Si", "Si", "Si", "Si", "Si", "Si", "C", "C", "C", "C", "C", "C", "C", "Si", "Si", "Si", "Si", "Si", "Si", "Si", "C", "C", "C", "C", "C", "C", "C", "Si", "Si", "Si", "Si", "Si", "Si", "Si", "C", "C", "C", "C", "C", "C", "C", "Si", "Si", "Si", "Si", "Si", "Si", "Si", "C", "C", "C", "C", "C", "C", "C", "Si", "Si", "Si", "Si", "Si", "Si", "Si", "C", "C", "C", "C", "C", "C", "C", "Si", "Si", "Si", "Si", "Si", "Si", "Si", "C", "C", "C", "C", "C", "C", "C", "Si", "Si", "Si", "Si", "Si", "Si", "Si", "C", "C", "C", "C", "C", "C", "C", "Si", "Si", "Si", "Si", "Si", "Si", "Si", "C", "C", "C", "C", "C", "C", "C", "Si", "Si", "Si", "Si", "Si", "Si", "Si", "Hf", "Hf", "Hf", "Si", "Ge", "Ge", "Hf", "Hf", "Ge", "Ge", "Ge", "Hf", "Hf", "Hf", "Hf", "Hf", "Ge", "Ge", "Ge", "Hf", "Hf", "Hf", "Hf", "Hf"], "cartesian_positions_angstrom": [[-6.156, 1.326, -14.974], [-5.03, 4.646, -14.977], [-2.725, 2.066, -14.952], [-3.998, -0.424, -14.943], [-6.108, -4.296, -14.946], [-2.242, 4.801, -14.933], [-6.154, -1.768, -13.662], [-1.537, -0.889, -12.333], [-1.493, 1.791, -12.387], [-6.924, 0.409, -12.388], [-3.878, -2.194, -12.389], [-6.496, 3.296, -12.268], [-4.22, 0.704, -12.279], [-3.117, 3.98, -12.267], [-4.611, 2.661, -10.523], [-1.591, 2.672, -10.409], [-6.111, 0.035, -10.403], [-4.597, -2.719, -10.408], [-3.047, -0.016, -10.374], [-0.022, -0.02, -10.377], [-3.077, 5.355, -10.377], [-6.192, -3.546, -9.793], [-1.509, 4.468, -9.793], [-4.598, -0.929, -9.792], [-3.083, 1.767, -9.765], [-4.606, 4.432, -9.764], [-6.148, 1.781, -9.764], [-1.537, -0.89, -9.677], [-1.529, 4.437, -7.889], [-6.156, -3.546, -7.889], [-4.617, -0.898, -7.887], [-4.61, 4.425, -7.872], [-3.088, 1.778, -7.872], [-6.141, 1.783, -7.872], [-1.537, -0.89, -7.828], [-6.151, -1.778, -7.247], [-3.072, 3.551, -7.244], [-4.614, 0.882, -7.244], [-6.154, 3.553, -7.244], [-1.541, 0.897, -7.238], [-1.526, 6.211, -7.238], [-3.082, -1.786, -7.237], [-1.538, 0.891, -5.347], [-3.073, 3.553, -5.35], [-6.152, -1.777, -5.351], [-1.533, 6.212, -5.347], [-3.079, -1.78, -5.347], [-4.613, 0.884, -5.35], [-6.155, 3.552, -5.35], [-6.151, -3.551, -4.722], [-1.536, 4.437, -4.722], [-4.615, -0.89, -4.722], [-6.15, 1.775, -4.723], [-1.538, -0.889, -4.726], [-3.076, 1.776, -4.723], [-4.614, 4.437, -4.723], [-6.152, -3.552, -2.836], [-1.538, 4.44, -2.836], [-4.614, -0.888, -2.836], [-6.152, 1.776, -2.836], [-1.538, -0.888, -2.836], [-3.076, 1.776, -2.836], [-4.614, 4.44, -2.836], [-4.614, -2.664, -2.205], [-6.152, 0.0, -2.205], [-3.076, 0.0, -2.205], [-4.614, 2.664, -2.205], [0.0, 0.0, -2.205], [-1.538, 2.664, -2.205], [-3.076, 5.327, -2.205], [-4.614, -2.664, -0.312], [-6.152, 0.0, -0.312], [-3.076, 0.0, -0.312], [-4.614, 2.664, -0.312], [0.0, 0.0, -0.312], [-1.538, 2.664, -0.312], [-3.076, 5.327, -0.312], [-6.152, -3.552, 0.312], [-1.538, 4.44, 0.312], [-4.614, -0.888, 0.312], [-6.152, 1.776, 0.312], [-1.538, -0.888, 0.312], [-3.076, 1.776, 0.312], [-4.614, 4.44, 0.312], [-6.152, -3.552, 2.199], [-1.538, 4.44, 2.199], [-4.614, -0.888, 2.199], [-6.152, 1.776, 2.199], [-1.538, -0.888, 2.199], [-3.076, 1.776, 2.199], [-4.614, 4.44, 2.199], [-1.538, 0.888, 2.83], [-3.076, 3.552, 2.83], [-6.152, -1.776, 2.83], [-1.538, 6.215, 2.83], [-3.076, -1.776, 2.83], [-4.614, 0.888, 2.83], [-6.152, 3.552, 2.83], [-1.537, 0.886, 4.722], [-3.077, 3.556, 4.727], [-6.156, -1.776, 4.721], [-1.533, 6.217, 4.721], [-3.08, -1.782, 4.727], [-4.613, 0.881, 4.721], [-6.145, 3.548, 4.727], [-6.145, -3.552, 5.336], [-1.539, 4.446, 5.348], [-4.62, -0.896, 5.349], [-6.143, 1.77, 5.349], [-1.538, -0.896, 5.336], [-3.08, 1.777, 5.335], [-4.613, 4.438, 5.364], [-3.082, 1.777, 7.213], [-6.142, -3.551, 7.214], [-1.538, -0.901, 7.214], [-6.14, 1.768, 7.245], [-1.539, 4.447, 7.243], [-4.621, -0.899, 7.246], [-4.612, 4.436, 7.282], [-1.536, 2.656, 7.824], [-3.069, 0.0, 7.827], [-7.695, 2.662, 7.825], [-6.152, -0.005, 7.887], [-4.604, 2.653, 7.893], [-4.621, -2.672, 7.895], [-3.071, 5.332, 7.895], [-1.535, 2.647, 9.677], [-6.166, -5.329, 9.68], [-3.062, 0.004, 9.683], [-6.152, -0.007, 9.819], [-4.609, 2.645, 9.834], [-4.623, -2.668, 9.835], [-3.062, 5.326, 9.836], [-6.205, 1.794, 10.379], [-4.565, -0.856, 10.381], [-1.528, 4.367, 10.409], [-1.544, -0.826, 10.392], [-3.001, 1.743, 10.398], [-6.218, -3.597, 10.392], [-4.609, 4.432, 10.49], [-3.124, 5.689, 12.63], [-4.959, -2.924, 12.606], [-4.218, 2.508, 12.632], [-1.555, 3.452, 12.683], [-3.758, -0.459, 12.678], [-6.97, 2.294, 12.674], [-1.539, 0.897, 13.532], [-6.169, -0.009, 13.831], [-6.118, -2.557, 15.22], [-3.97, 1.323, 15.254], [-2.244, 6.544, 15.252], [-2.673, 3.803, 15.207], [-3.517, -1.536, 15.253], [-6.135, 3.067, 15.248], [-1.552, 0.877, 16.546], [-6.154, 0.003, 16.588], [-7.037, 2.387, 17.962], [-3.65, -0.449, 17.956], [-1.627, 3.364, 17.96], [-4.996, -2.882, 17.961], [-3.062, 5.765, 17.971], [-4.236, 2.404, 17.977], [-1.549, 0.883, 19.482], [-6.152, -0.007, 19.277]]}}], "notes_on_the_results": {"notes": ["the search could add or remove atoms at the chemical potentials given, as if from a reservoir, and the interface energy includes what that gained; had the two crystals been their only source, with pure elements left over, the same cells would give 1.93 J/m², or less if those elements reacted in turn"]}, "run_times": ["structure search with the learned potential PET-MAD (164 atoms): 542 s on 16 vCPUs (Intel Xeon).", "r²SCAN relaxation in our DFT code (164 atoms): 188 s on 16 vCPUs (AMD EPYC).", "r²SCAN single point in our DFT code (164 atoms): 511 s on 16 vCPUs (AMD EPYC)."]}